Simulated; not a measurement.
{"formula": "CaWON2", "space_group": "P1", "property": "Seebeck coefficient against doping and temperature", "of": {"carriers": "electrons"}, "method": {"name": "Boltzmann equation at a constant relaxation time, on HSE06's bands with spin–orbit coupling, as our own script fitted them to its levels and r²SCAN's", "program": "The DFT code and BoltzTraP2 26.3.1", "known_error": "In our only tests with gaps over 1 eV in r²SCAN, on three oxides and TiCoSb, whose gaps reach 2.2 eV, it fell short of all 14 measured coefficients, typically by a third. Our checks add no k-points between the lines that a note describes, so a value can occasionally be off by several times what they show, above all where many bands cross near an edge, as in a supercell."}, "notes": ["Each mass is that of one parabolic band with as many electrons and the same conductivity or Seebeck coefficient.", "While one sign of carrier conducts, the coefficient depends on how the relaxation time changes with energy, and not on its length. The second set of values has scattering in proportion to the density of states, which in doped crystals missed measurements by more, nearly always falling short, and sometimes had the wrong sign.", "Doping only moves the Fermi level in the static crystal's bands, which is crude at 10²¹ per cm³. Phonon drag and polarons are left out, and whether the crystal can be so doped or so heated isn't calculated."], "caution": "Some of these results are doubtful; see the notes after them.", "values": {"net_doping_per_cm3": [1e+18, 1e+19, 1e+20, 1e+21], "seebeck_coefficient_microvolt_per_K": {"300 K": [-501, -307, -143, -39], "600 K": [-615, -418, -230, -72], "900 K": [-670, -472, -277, -99]}, "seebeck_coefficient_with_scattering_by_density_of_states_microvolt_per_K": {"300 K": [-435, -240, -75, -24], "600 K": [-534, -337, -155, -51], "900 K": [-600, -402, -213, -72]}, "seebeck_coefficient_by_axis_microvolt_per_K": {"best conducting": {"300 K": [-510, -316, -153, -46], "600 K": [-628, -431, -243, -81], "900 K": [-682, -484, -288, -106]}, "second": {"300 K": [-490, -296, -131, -23], "600 K": [-595, -398, -210, -45], "900 K": [-645, -447, -252, -69]}, "third": {"300 K": [-482, -286, -112, -35], "600 K": [-579, -382, -195, -101], "900 K": [-665, -469, -282, -186]}}, "conductivity_over_relaxation_time_1e18_per_ohm_m_s": {"300 K": [0.041, 0.41, 3.9, 30], "600 K": [0.036, 0.36, 3.5, 27], "900 K": [0.032, 0.32, 3.1, 25]}, "conductivity_over_relaxation_time_by_axis_1e18_per_ohm_m_s": {"best conducting": {"300 K": [0.069, 0.69, 6.9, 63], "600 K": [0.067, 0.67, 6.7, 59], "900 K": [0.063, 0.63, 6.2, 55]}, "second": {"300 K": [0.048, 0.48, 4.3, 24], "600 K": [0.038, 0.37, 3.5, 21], "900 K": [0.03, 0.3, 2.8, 18]}, "third": {"300 K": [0.0054, 0.053, 0.44, 1.6], "600 K": [0.0038, 0.037, 0.33, 1.8], "900 K": [0.003, 0.029, 0.27, 2.2]}}, "undoped_seebeck_coefficient_microvolt_per_K": {"900 K": -156}, "undoped_seebeck_coefficient_with_scattering_by_density_of_states_microvolt_per_K": {"900 K": -428}, "undoped_seebeck_coefficient_by_axis_microvolt_per_K": {"best conducting": {"900 K": -271}, "second": {"900 K": -656}, "third": {"900 K": 884}}, "undoped_conductivity_over_relaxation_time_1e18_per_ohm_m_s": {"900 K": 0.00045}, "undoped_conductivity_over_relaxation_time_by_axis_1e18_per_ohm_m_s": {"best conducting": {"900 K": 0.0007}, "second": {"900 K": 0.00038}, "third": {"900 K": 0.00026}}, "undoped_carriers_of_each_sign_per_cm3": {"900 K": 8100000000000000.0}, "fermi_level_above_the_conduction_band_bottom_eV": {"300 K": [-0.08, -0.02, 0.06, 0.24], "600 K": [-0.23, -0.11, 0.02, 0.23], "900 K": [-0.41, -0.23, -0.04, 0.22]}, "conductivity_mass_in_electron_masses": {"300 K": [0.69, 0.69, 0.73, 0.95], "600 K": [0.78, 0.78, 0.81, 1.0], "900 K": [0.88, 0.89, 0.91, 1.1]}, "seebeck_mass_in_electron_masses": {"300 K": [1.1, 1.1, 1.2, 1.3], "600 K": [1.3, 1.3, 1.3, 1.2], "900 K": [1.3, 1.3, 1.3, 1.2]}, "highest_power_factor_over_relaxation_time_1e10_W_per_m_K2_s": {"300 K": 9.4, "600 K": 23, "900 K": 32}, "doping_at_that_power_factor_per_cm3": {"300 K": 3e+20, "600 K": 3e+20, "900 K": 4e+20}, "seebeck_coefficient_at_that_power_factor_microvolt_per_K": {"300 K": -93, "600 K": -148, "900 K": -168}, "with_a_coefficient_of_at_least_100_microvolt_per_K": {"highest_power_factor_over_relaxation_time_1e10_W_per_m_K2_s": {"300 K": 9.3}, "doping_at_that_power_factor_per_cm3": {"300 K": 3e+20}, "seebeck_coefficient_at_that_power_factor_microvolt_per_K": {"300 K": -101}}, "gap_of_these_bands_eV": 1.62}, "structure": {"cell": {"a": 5.516, "b": 5.533, "c": 9.632, "alpha": 74.29, "beta": 73.61, "gamma": 60.7}, "sites": [["Ca", "1a", 0, 0, 0], ["Ca", "1a", 0.2383, 0.2488, 0.2526], ["Ca", "1a", 0.4919, 0.49, 0.4991], ["Ca", "1a", 0.7449, 0.7788, 0.7348], ["W", "1a", 0.0939, 0.1504, 0.6344], ["W", "1a", 0.3542, 0.3984, 0.8727], ["W", "1a", 0.6291, 0.6328, 0.1173], ["W", "1a", 0.8778, 0.8561, 0.3672], ["O", "1a", 0.0791, 0.9032, 0.5303], ["O", "1a", 0.5181, 0.0271, 0.5312], ["O", "1a", 0.5618, 0.3766, 0.0441], ["O", "1a", 0.7846, 0.2494, 0.3019], ["N", "1a", 0.0203, 0.4843, 0.0339], ["N", "1a", 0.2112, 0.3155, 0.7521], ["N", "1a", 0.232, 0.717, 0.255], ["N", "1a", 0.2987, 0.7505, 0.7863], ["N", "1a", 0.487, 0.9447, 0.992], ["N", "1a", 0.6839, 0.8099, 0.2595], ["N", "1a", 0.7647, 0.2073, 0.7671], ["N", "1a", 0.9605, 0.4802, 0.502]], "relaxed_in": "r²SCAN", "starting_structure": "a calculated one from the Open Quantum Materials Database"}, "ground_state": {"method": "r²SCAN", "program": "dft", "energy_above_hull_meV_per_atom": 0, "magnetic_order": "none"}, "notes_on_the_results": {"notes": ["The bands are r²SCAN's, corrected by a fit to HSE06's own levels at 40 k-points. Near the edges the fit misses a point that is left out of it by about 2 meV, on average.", "The bands have a gap of 1.62 eV, against a gap of 1.05 eV in r²SCAN with spin–orbit coupling.", "Within 0.3 eV of their bottom, the conduction bands have minima at Γ (one valley).", "The sums count the calculated bands' states within 1.2 eV of the band edges, with BoltzTraP2's limit on the Fermi function's argument (fd._FD_XMAX) set to 60. For the second set, our script finds the mean squared velocity at each energy in bins of 0.005 meV, on up to eight randomly shifted k-meshes.", "BoltzTraP2 interpolated the bands from 1,917 k-points that symmetry leaves distinct, and misses further points near the edges by about 1 meV. The crystal's lattice planes lie up to 9.1 Å apart, so each k-point near a band edge was put on a line of 12 across the zone, at right angles to those planes. As a check, the sums were repeated with lines of half as many, and with a Fourier series that is smoother from one line to the next, each time with other random shifts. That changes the given tables of Seebeck coefficients and conductivities by 1% or less, with a coefficient's size taken as at least 86 μV/K and at most 500.", "The undoped values hang on the gap, and the coefficient above all on the assumption that electrons and holes have the same relaxation time. At 900 K they hold only for a perfect crystal, since a real one's defects can outnumber so few carriers. At 300 and 600 K so few carriers cross the gap that they aren't given.", "The values without an axis are for grains of all orientations side by side. In so low a symmetry the axes are the conductivity's principal ones, which are found anew at each doping and temperature. It can conduct under 5% as well along the third as it does at best, so the coefficient there is of little use.", "The highest power factor is sought among the dopings of 10¹⁷ to 10²¹ per cm³ that give the coefficient the carriers' own sign, and leave the Fermi level within 0.5 eV of the gap. At 300 K its coefficient is under 100 μV/K in size, so the carriers' own conduction of heat would leave a poor thermoelectric.", "The remaining notes are on the crystal's structure and ground state.", "At its size, the gap in r²SCAN is typically 20 to 40% too narrow, by our tests, and can be under half the real one."]}, "run_times": {"this_property": ["r²SCAN+SOC single point with band energies, 11 runs (20 atoms, 32 k-points): from 22 s (bands at 10 k-points) to 2.2 min (bands at 77 k-points) on 16 vCPUs, summing to 12 min.", "Gaussian-process model of a hybrid's correction to the bands, 3 runs: 4 to 7 s each on 4 vCPUs (AMD EPYC), summing to 16 s.", "HSE06+SOC single point with band energies, 3 runs (20 atoms, 18 k-points, light settings): from 1.8 min (bands at 9 k-points) to 7.7 min (bands at 12 k-points) on 16 vCPUs, summing to 16 min.", "r²SCAN+SOC single point with band energies, 14 runs (20 atoms, 32 k-points): from 60 s (bands at 93 k-points) to 4.9 min (bands at 94 k-points) on 16 vCPUs (Intel Xeon), summing to 44 min.", "BoltzTraP2, band interpolation and Boltzmann transport, 3 runs (20 atoms, 18 bands): from 37 s to 47 s (both of those: 1,917 irreducible k-points) on 4 vCPUs (AMD EPYC), summing to 2.0 min.", "BoltzTraP2, band interpolation and search for valleys (20 atoms, 18 bands, 617 irreducible k-points): 7 s on 4 vCPUs (AMD EPYC).", "Together these used 19 vCPU-hours."]}}